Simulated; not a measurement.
{"property": "charge levels of a point defect", "host": "In₀.₅Ga₀.₅As, with In and Ga in alternate (001) planes (the real alloy is mostly random)", "formula": "InGaAs2", "space_group": "P-4m2", "defect": "a vacancy of Ga", "symbol": "v_Ga", "method": "The defects' values and the gaps are calculated by DFT, and not measured. The main ones are the hybrid HSE06's, with r²SCAN's beside them where those were obtained. The program is the DFT code, a plane-wave PAW code, at 420 eV, with one mean-value k-point in each supercell. In every functional the cell is held at r²SCAN's lattice, and the host's sites and the distances between them are r²SCAN's. At each charge r²SCAN relaxed many starts in the small cell (sites, bonds made or broken, spins and random moves), and the best of those in the main cell. HSE06 then relaxed the best few at the charges that might be stable, with further starts where a carrier might settle on one atom. In the main cell the lowest states' energies add r²SCAN's change from that k-point to a 2×2×2 mesh. Charged cells have Kumagai and Oba's correction (Phys. Rev. B 89, 195205), by our own code, with the static permittivity. Band edges are the perfect crystal's in the same functional, a hybrid's from a coarse mesh plus r²SCAN's change to a fine one, and they aren't shifted to the measured gap. As a check of the size, r²SCAN's lowest structures were relaxed again in the large cell. There is no spin–orbit coupling, dispersion term or vibrational energy. Each run's spin is collinear and fixed. Open shells with no net spin were tried only on dangling bonds in a covalent crystal, or where some moments had turned over by themselves. Holes on separate anions were mostly tried only with parallel spins, so their net spin is undecided.", "known_error": "Against 60 measured levels of pairs, most of them in Si and none a deep one in an oxide, this method's HSE06 missed by 0.09 eV on average and by at most 0.42, so close levels or spins may be in the wrong order, and 14 of the 60 came out metastable or at or beyond a band's edge. Against 18 measured binding energies HSE06 missed by 0.21 eV on average and by at most 0.74, nearly always binding too strongly. Other functionals' values weren't checked against measurements. Levels in wide-gap oxides and nitrides are probably less sure, since they move with the share of exact exchange. The large cell moved about 95% of r²SCAN's levels and bindings by 0.09 eV or less, though it tends to move a layered host's further. Searching 61 defects again, with three times the random moves, found a lower state in HSE06 for 5 of them, by 0.2 to 0.5 eV, and at 7 of 183 stable charges.", "definitions": "Each charge has the lowest sites, shape and spin that were found for it, so a level may join states on unlike sites. Levels are thermodynamic. Stable charges, structures and unlabelled values are HSE06's. A level at or just beyond an edge is of a localised state, and may lie inside the real gap, above all where HSE06's is too narrow. Another functional's values are for the same charges, from its own valence band, and may lie outside its own gap. They're left out where no such state was obtained in it, or its lowest isn't counted. A state isn't counted if a carrier has over 30% of its weight spread on the far half of the atoms, so shallow, hydrogen-like levels are missing, and such a donor or acceptor shows as charged across the gap. Nor is one in which the host breaks down at an extreme charge, by joining its anions with more holes than the parts bring or by further atoms leaving their sites, though most that have a milder charge's shape do count, as do most pairs with v_O at +2. Such states weren't searched in full. A state's energy is its cell's less the perfect cell's, with its electrons exchanged at the valence band's top and no reservoir for its atoms. Its nearest atoms are in Å from its middle. An atom's moment is the spin in its share of the cell, which can be a neighbour's dangling bond's. A small v is a vacancy.", "notes_with_values_in_HSE06_unless_they_name_another_method": ["Some of these results are doubtful; see the notes after them."], "band_gap_eV": {"HSE06": 0.63, "r2SCAN": 0.29}, "stable_charges_in_HSE06": [-1, -2, -3], "charge_transition_levels": [{"transition": "(-1/-2)", "above_valence_band_eV": {"HSE06": 0.33, "r2SCAN": 0.25, "r2SCAN_in_the_large_cell": 0.21}, "below_conduction_band_in_HSE06_eV": 0.3}, {"transition": "(-2/-3)", "above_valence_band_eV": {"HSE06": 0.55, "r2SCAN": 0.41, "r2SCAN_in_the_large_cell": 0.41}, "below_conduction_band_in_HSE06_eV": 0.08}], "states": [{"method": "HSE06, with r²SCAN's change to the finer mesh in its energy", "charge": -1, "stable_for_fermi_levels_eV": [0.0, 0.33], "net_spin_μB": 0, "structure": "A 4-fold site of Ga is empty. Its largest moments, in μB, are -0.52 on As and 0.52 on As. With opposed moments it may be a broken-symmetry stand-in, in which case the true spin state and the gaps to other spins may differ.", "energy_eV": {"HSE06": 3787.783}, "of_which_Kumagai_Oba_correction_eV": 0.142, "nearest_atoms": ["As 0.00 1.87 1.11", "As 0.00 -1.89 1.11", "As -2.12 0.00 -1.33", "As 2.12 0.00 -1.34"], "next_state_found": {"method": "HSE06, with r²SCAN's change to the finer mesh in its energy", "higher_by_eV": {"HSE06": 0.0}, "net_spin_μB": 2, "structure": "A 4-fold site of Ga is empty. Its largest moments, in μB, are 0.49 on As, 0.48 on As and 0.15 on As."}}, {"method": "HSE06, with r²SCAN's change to the finer mesh in its energy", "charge": -2, "stable_for_fermi_levels_eV": [0.33, 0.55], "net_spin_μB": 1, "structure": "A 4-fold site of Ga is empty. Its largest moments, in μB, are 0.56 on As.", "energy_eV": {"HSE06": 3788.115}, "of_which_Kumagai_Oba_correction_eV": 0.431, "nearest_atoms": ["As 1.90 -0.03 -1.15", "As 0.00 1.88 1.18", "As -1.90 -0.02 -1.15", "As 0.00 -2.15 1.37"]}, {"method": "HSE06, with r²SCAN's change to the finer mesh in its energy", "charge": -3, "stable_for_fermi_levels_eV": [0.55, 0.63], "net_spin_μB": 0, "structure": "A 4-fold site of Ga is empty.", "energy_eV": {"HSE06": 3788.662}, "of_which_Kumagai_Oba_correction_eV": 0.876, "nearest_atoms": ["As 0.00 1.88 1.17", "As -1.91 0.01 -1.17", "As 1.91 0.01 -1.17", "As 0.00 -1.90 1.19"]}], "search": {"charges_tried": [-5, -4, -3, -2, -1, 0, 1, 2, 3], "r2SCAN_relaxations_in_the_small_cell": 465, "r2SCAN_relaxations_in_the_main_cell": 71, "HSE06_relaxations": 11}, "host_crystal": {"lattice": "relaxed in r²SCAN", "primitive_cell_Å": ["4.1527 0.0000 0.0000", "0.0000 4.1527 0.0000", "0.0000 0.0000 5.9236"], "atoms_Å": ["In 0.0000 0.0000 0.0000", "Ga 2.0764 2.0764 2.9618", "As 0.0000 2.0764 1.5987", "As 2.0764 0.0000 4.3249"], "static_permittivity_in_r2SCAN_xx_yy_zz": [13.7, 13.7, 13.3], "supercells": {"small": {"atoms": 64, "nearest_image_Å": 11.7}, "main": {"atoms": 216, "nearest_image_Å": 17.6, "matrix": [[3, -3, 0], [3, 3, 0], [0, 0, 3]], "k_point": [0.23, -0.23, -0.25]}, "large": {"atoms": 408, "nearest_image_Å": 24.2}}}, "notes_on_the_results": {"notes_with_values_in_HSE06_unless_they_name_another_method": ["v_Ga(-1) has another spin within 0.1 eV, so its spin is undecided.", "In r²SCAN, at some Fermi levels, the atoms of v_Ga are lower as another defect of charge +1, which isn't counted. There: One As lies on a 4-fold site of Ga, with 3 As at 2.48 to 2.51 Å. A 4-fold site of As is empty, 2.41 Å from the As. Of the host's other atoms, these have drawn together: In–In from 4.15 to 3.02 Å.", "v_Ga(+3) has a state in which atoms of the host have joined or left their sites to take the further holes, which isn't counted. It would lie under the less positive charges for a Fermi level below 0.16 eV."]}, "run_times": ["search of many r²SCAN relaxations, four at a time, in the small cell, 9 runs (63 atoms): 819 to 4,802 s each on 16 vCPUs (AMD EPYC).", "r²SCAN relaxation, in the main cell, 72 runs: 7 to 22 s each on one H100.", "HSE06 band edges, in the primitive cell (4 atoms): 13 s on 32 vCPUs (AMD EPYC).", "r²SCAN band edges, in the primitive cell, 2 runs (4 atoms): 5 to 14 s each on 32 vCPUs (AMD EPYC).", "HSE06 relaxation, in the main cell, 12 runs: 20 to 128 s each on one H100.", "r²SCAN single point, in the main cell on 2×2×2 k-points, 12 runs: 12 to 24 s each on one H100.", "r²SCAN single point, in the main cell, 5 runs: 5 to 9 s each on one H100.", "r²SCAN relaxation, in the large cell, 5 runs: 15 to 80 s each on one H100."]}